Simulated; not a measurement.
{"formula": "CdCoPuO6", "space_group": "P-31c", "property": "orbital make-up of the electronic states", "method": {"name": "r²SCAN+U (U = 2.3 eV on Co and 1 eV on Pu), with Löwdin's projections of the states", "program": "dft", "known_error": "We haven't tested it with a U on an f shell, and without a U another choice of orbitals often changes a share by 10 to 60% of itself, and typically moves a centre by 0.1 eV, or by 0.3 for an early metal's d and 0.7 for a metal's p."}, "notes": ["The DFT code projects the states on free atoms' orbitals, made orthogonal by Löwdin's method, and our own script averages over energy, so counts and shares are approximate.", "A shell's centre is the mean energy of the middle 80% of its filled states, over all its element's atoms, and its marks are the means around their 10% and 90% points. Its count includes its share of the bonds, so a formally empty shell has one too.", "What a shell has below the lowest energy that is counted, as in the 2s bands of N, O and F, is left out, so its count can be short.", "In our tests against measurement (in arXiv:1505.05245 and arXiv:2007.11150), r²SCAN put the d states of Zn and Cd 1.6 to 3.2 eV too high.", "Energies are from the valence-band top, and states are counted down to −12 eV, or −17 for Cd 4d. A shell may have gaps between its marks, so its centre is a mean and needn't be a level. Weight in a distant band can pull a mark far out, and the centre too.", "The U lowers the filled states of the shell that it acts on and raises the empty ones, so these figures depend on its size.", "In reality the 5f states of Pu are much changed by spin–orbit coupling and by correlation, which are left out, so their figures are only a rough guide.", "The shares of the highest filled and the lowest empty state are means over any states that are degenerate with them. Those within 0.3 eV can differ, since a flatter band nearby can outweigh that state.", "The rest of the states lies in shells that aren't named, such as most elements' outer s, or in no orbital, as between the atoms. Most metals' empty p shells aren't projected on, so their neighbours' counts and shares take in part of that weight.", "The d shell of Pu is wide enough to take in part of the neighbours' states, so its weight in the filled states can be too high.", "The remaining notes are on the crystal's structure and ground state.", "With spin–orbit coupling a gap in r²SCAN+U is usually too narrow, so it needn't be nearer the real one than the gap without.", "r²SCAN+U can choose the wrong magnetic order, or give one to a crystal that really has none."], "caution": "The crystal's structure or ground state is in some doubt; see the notes after the results.", "values": {"filled_shells": {"Cd 4d": {"electrons_per_atom": 9.9, "centre_eV": -6.64, "lower_mark_eV": -7.0, "upper_mark_eV": -4.7}, "Co 3d": {"electrons_per_atom": 7.1, "centre_eV": -2.48, "lower_mark_eV": -4.7, "upper_mark_eV": -0.5}, "Pu 6d": {"electrons_per_atom": 1.6, "centre_eV": -4.23, "lower_mark_eV": -6.1, "upper_mark_eV": -1.9}, "Pu 5f": {"electrons_per_atom": 4.7, "centre_eV": -2.33, "lower_mark_eV": -4.3, "upper_mark_eV": -1.1}, "O 2p": {"electrons_per_atom": 4.6, "centre_eV": -2.98, "lower_mark_eV": -5.3, "upper_mark_eV": -0.8}}, "shares_within_0.3_eV_of_the_valence_band_top_percent": {"O 2p": 62, "Co 3d": 26, "Pu 5f": 6, "Cd 4d": 3, "the rest": 3}, "shares_within_0.3_eV_of_the_conduction_band_bottom_percent": {"Pu 5f": 75, "O 2p": 17, "Co 3d": 5, "the rest": 3}, "shares_of_the_highest_filled_state_percent": {"O 2p": 60, "Co 3d": 28, "Cd 4d": 4, "Pu 5f": 4, "the rest": 4}, "shares_of_the_lowest_empty_state_percent": {"Pu 5f": 81, "O 2p": 10, "Co 3d": 2, "Pu 6d": 1, "the rest": 6}}, "structure": {"cell": {"a": 5.094, "c": 9.814}, "sites": [["Cd", "2b", 0, 0, 0], ["Co", "2c", "1/3", "2/3", 0.25], ["Pu", "2d", "2/3", "1/3", 0.25], ["O", "12i", 0.0144, 0.3652, 0.1409]], "relaxed_in": "r²SCAN+U (U = 2.3 eV on Co and 1 eV on Pu)", "starting_structure": "a calculated one from the Alexandria database"}, "ground_state": {"method": "r²SCAN+U", "program": "dft", "energy_above_hull_meV_per_atom": 122, "magnetic_order": "antiferromagnetic", "kind_of_order_is_decided_in_this_method": false}, "notes_on_the_results": {"notes": ["The remaining notes are on the crystal's structure and ground state.", "The ground state's moments on plutonium are the spins alone, without the orbital moments that spin–orbit coupling brings. The real moments on plutonium, and their order, may be quite different, or they may vanish.", "The magnetic order is undecided, since the lowest states are too close to rank with confidence.", "The gap depends on the order: in r²SCAN+U and on the same k-points, another state, with a net moment of 1.0 μB per formula unit, has a gap that is 0.06 eV narrower.", "The electrons with a U may settle in several states, and this is the lowest that a search found in this cell."]}, "run_times": {"this_property": ["r²SCAN+U single point with density of states (18 atoms, 108 k-points, 1,014-point k-mesh for the density of states, spin-polarised): 2.8 min on 16 vCPUs (Intel Xeon)."]}}